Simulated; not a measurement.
{"formula": "C4H3KO4", "space_group": "Pbcm", "property": "point defect", "of": {"defect": "O vacancy", "site": ["O", "8e", 0.0079, 0.7058, 0.1746]}, "method": {"name": "r²SCAN+rVV10 supercell at one k-point, searched from several starting structures in PBEsol, corrected for its size, and set against HSE06's band edges", "program": "VASP 6.6.1, with our DFT code for the band edges and the permittivity, and pydefect 0.10.1 for the correction", "known_error": "Seven anion vacancies' levels were 0.6 eV from measured ones on average; formation energies were 0.5 eV off for Schottky and Frenkel pairs, nearly all in halides, and a like calculation of neutral oxygen vacancies was 0.8 eV off."}, "notes": ["The remaining notes are on the crystal's structure and ground state.", "The gap in r²SCAN+rVV10 is typically 20 to 30% too narrow, by our tests."], "caution": "Some of these results are doubtful; see the notes after them.", "values": {"stable_charges": null, "transition_levels": null, "formation_energy_with_fermi_level_at_valence_band_top_eV": null, "formation_energy_with_fermi_level_in_mid_gap_eV": null}, "structure": {"cell": {"a": 4.429, "b": 7.643, "c": 15.886}, "sites": [["K", "4c", 0.2408, 0.25, 0], ["H", "4d", 0.0002, 0.7077, 0.25], ["H", "8e", 0.4145, 0.5697, 0.6765], ["C", "8e", 0.2177, 0.6027, 0.1474], ["C", "8e", 0.4155, 0.5088, 0.2079], ["O", "8e", 0.0079, 0.7058, 0.1746], ["O", "8e", 0.2643, 0.5802, 0.0711]], "relaxed_in": "r²SCAN+rVV10", "starting_structure": "a measured one from the Crystallography Open Database"}, "ground_state": {"method": "r²SCAN+rVV10", "program": "our DFT code", "energy_above_hull_meV_per_atom": 183, "magnetic_order": "none"}, "notes_on_the_results": {"notes": ["By its imaginary polar vibration the perfect crystal would distort at 0 K, and these numbers are for the undistorted form.", "Charges from +2 to −2 were calculated, in a supercell of 96 atoms whose images lie 8.8 Å apart. There, at one mean-value k-point, away from Γ, VASP relaxed 15 defect structures with PBEsol, and then, with r²SCAN+rVV10, the best at each charge that the defect held. A relaxation stops, often at its first step in the second functional, once it is predicted to gain under 4 meV more in the first or 8 meV in the second, and that gain is counted. One that runs out of steps may have up to 50 meV left. The size correction (after Kumagai and Oba) uses a static permittivity taken as 3 to over 200 by axis. In our DFT code's perturbation theory with r²SCAN a polar vibration is imaginary, at 267i cm⁻¹, so the crystal has no static permittivity of its own, and that vibration is taken as real and very soft. Of two sites it is on the one that is lowest at a charge of 0, by 1.64 eV in PBEsol. Its other charges were started only there, and on another site its levels may differ.", "In our DFT code's perturbation theory with r²SCAN a polar vibration at Γ is imaginary, at 267i cm⁻¹, so the crystal would distort, unless zero-point motion or heat holds it. The numbers below are for its undistorted form, and may include some of that distortion's gain. Any correction for the cell's size uses a stand-in for its permittivity. So they are printed only as calculated, and, whatever is said below, none counts as a value.", "The band edges are HSE06's, by our DFT code, 4.7 eV apart. Aligned by the mean electrostatic potential, HSE06's valence-band top lies 0.87 eV below r²SCAN+rVV10's, and its conduction-band bottom 0.48 eV above r²SCAN+rVV10's, whose gap is 3.37 eV with the supercell's settings. Unless it is said below, a deep level stays put while those edges move, so its depth changes by that edge's shift.", "The defect's levels aren't settled, since at a charge of +2 a run didn't finish or didn't settle.", "The study goes on without counting those runs of the defect, so none of the numbers below is settled. As the Fermi level rises through the gap, the defect's charge goes from +2 to +1, then 0, then −1. (+2/+1) lies 1.45 eV above the valence-band top and 3.28 eV below the conduction-band bottom. (+1/0) lies 1.89 eV above the valence-band top and 2.84 eV below the conduction-band bottom. (0/−1) lies 4.05 eV above the valence-band top and 0.67 eV below the conduction-band bottom. But one of the defect's orbitals is on the border between those that move with their band edge and those that don't, which leaves its acceptor level (between 4.05 and 4.44 eV above the valence-band top) unsettled.", "At a charge of 0, its nearest H (at first 1.20 Å away) moves about 0.8 Å inwards, and its nearest C (at first 1.29 Å away) moves about 0.15 Å inwards, and one C and one H have formed a bond of 1.11 Å. At a charge of −1, with one unpaired electron and 35% of the atoms' spin on two C and one O, its nearest H (at first 1.20 Å away) moves about 0.85 Å inwards, and its nearest C (at first 1.29 Å away) moves about 0.15 Å inwards, and one C and one H have formed a bond of 1.11 Å. At a charge of +1, with one unpaired electron and 77% of the atoms' spin on two C and one O, its nearest H (at first 1.20 Å away) moves about 0.3 Å outwards, and its nearest C (at first 1.29 Å away) moves about 0.5 Å outwards. At a charge of +2, its nearest H (at first 1.20 Å away) moves about 0.2 Å outwards, and its nearest C (at first 1.29 Å away) moves about 0.65 Å outwards.", "Formation energy, not settled: 1.30 eV with the Fermi level in mid-gap (−2.03 eV at the valence-band top and 0.63 eV at the conduction-band bottom), with a chemical potential, counted from the element at 0 K, of −2.08 eV for O, in equilibrium with elemental C, solid H₂O from the Materials Project and solid CO₂ from the Materials Project. By these energies the crystal can't form from H₂ and O₂ at 1000 K and 1 bar (−0.71 eV for H and −1.10 eV for O), so, of the growths that its competing phases allow, the one that needs the least of those gases is taken, whether or not it is the best. Where the energy is below zero, the defect would form until it had moved the Fermi level. These energies put the crystal 183 meV per atom above its competing phases of other formulas, so it is taken as level with them, which narrows the chemical potentials' range or fixes them.", "At a charge of +1 the defect can capture an electron from the conduction-band bottom, which frees 2.84 eV. Its luminescence isn't settled, since its levels aren't, so these numbers are only for information. The atoms then move, by 5.1 amu^½ Å in mass-weighted distance, and give 2.54 eV to phonons, so the emission peaks at 0.30 eV. Of that relaxation, 0.66 eV is the correction for the cell's size, mostly for the ions' polarisation beyond it. The motion and its forces are only those within the cell. By the forces that set off that motion, the phonons' mean energy is 58 meV, and so the Huang–Rhys factor is 44. That makes the band 0.91 eV wide at half its height in the cold, and 1.01 eV at 300 K. The two states' parabolas cross 0.01 eV up, which is the classical barrier to capture without light. Any error in HSE06's gap passes into these energies.", "At a charge of +2 at least one starting structure didn't settle, or rearranged the whole cell, and is left out."]}, "run_times": {"this_property": ["Our DFT code, r²SCAN single point (48 atoms, 16 k-points): 27 s on 4 vCPUs (AMD EPYC).", "Our DFT code, r²SCAN single point (48 atoms, 80 k-points): 20 s on 16 vCPUs (AMD EPYC).", "Our DFT code, r²SCAN single point with band energies, 2 runs (48 atoms, 16 k-points): 8 s (bands at 8 k-points) and 16 s (bands at 31 k-points) on 16 vCPUs (AMD EPYC).", "Our DFT code, HSE06 single point with band energies (48 atoms, 18 k-points, bands at 2 k-points): 2.4 min on 16 vCPUs (AMD EPYC).", "Our DFT code, r²SCAN single point with band energies (48 atoms, 32 k-points, bands at 4 k-points): 8 s on 16 vCPUs (AMD EPYC).", "Our DFT code, r²SCAN DFPT Γ-point phonons, permittivity and Born charges with their ground state (48 atoms, 16 k-points, further k-points of its own for the field's response): 49 s on 16 vCPUs (AMD EPYC).", "pydefect, finite-size charge corrections, 15 runs: 7 to 12 s each on 4 vCPUs, summing to 2.3 min.", "Its runs, timed or not, include those on the perfect crystal, and any on an element, but not those behind its hull of competing phases."]}}